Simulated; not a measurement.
{"formula": "Fe3Ni7", "space_group": "C2/m", "property": "electric field gradients and quadrupole couplings", "method": {"name": "r²SCAN", "program": "our DFT code", "known_error": "In our tests on 74 crystals, none a known magnet or with a U, 83 quadrupole couplings lay typically 10% from the measured ones, but small ones can be far off, and in four salts with nearly degenerate d orbitals Fe's Mössbauer splittings were mostly 1.6 to 3 times too large."}, "notes": ["The gradients are for atoms at rest. Vzz is the tensor's principal value of largest size. A coupling is the size of eQVzz/h, for the isotope's tabulated quadrupole moment Q (Stone, IAEA, INDC(NDS)-0833, 2021). A site's number counts its element's sites in the structure's order.", "The gradient at Ni1, Ni2, Ni3 and Ni4 is less sure than the known error says. In our repeats of gradients over 0.3 × 10²¹ V/m² that passed our other checks, our DFT code's and VASP's sizes differed by over a quarter at 17 of 48 sites of Ni and 12 of 44 of Ir, against 4% of all others.", "The gradients are those of the magnetic state, whose order, uneven filling of the orbitals or slight distortion can give a site a gradient or an asymmetry that the structure's symmetry forbids. Where it makes a site's atoms differ, the largest is given. An NQR line leaves out the hyperfine field of that order, which would split it.", "The remaining notes are on the crystal's structure and ground state.", "r²SCAN puts the magnetic metals Cr, Fe and Co too low in energy beside many of their compounds, so one that has been made can seem unstable, most of all where that element is among its competing phases.", "r²SCAN can give a metal moments that are too large, or that the real one lacks, and can choose the wrong order."], "caution": "Some of these results are doubtful; see the notes after them.", "structure": {"cell": {"a": 12.756, "b": 3.531, "c": 4.97, "beta": 102.17}, "sites": [["Fe", "2a", 0, 0, 0], ["Fe", "4i", 0.1968, 0, 0.6117], ["Ni", "2c", 0, 0, 0.5], ["Ni", "4i", 0.2003, 0, 0.1079], ["Ni", "4i", 0.3993, 0, 0.6935], ["Ni", "4i", 0.4014, 0, 0.1967]], "relaxed_in": "r²SCAN", "starting_structure": "a calculated one from the Alexandria database"}, "values": {"sites": {"Fe1": {"Vzz_1e21_V_per_m2": -1.26, "asymmetry": 0.18}, "Fe2": {"Vzz_1e21_V_per_m2": 0.55, "asymmetry": 0.11}, "Ni1": {"Vzz_1e21_V_per_m2": 1.27, "asymmetry": 0.8, "Vzz_axis": "along b", "isotope": "61Ni", "quadrupole_coupling_size_MHz": 4.97, "highest_NQR_line_MHz": 2.74}, "Ni2": {"Vzz_1e21_V_per_m2": -2.8, "asymmetry": 0.31, "Vzz_axis": "at 47° to its shortest bond (to Fe)", "isotope": "61Ni", "quadrupole_coupling_size_MHz": 11.0, "highest_NQR_line_MHz": 5.57}, "Ni3": {"Vzz_1e21_V_per_m2": -1.04, "asymmetry": 0.83, "Vzz_axis": "at 49° to its shortest bond (to Fe)", "isotope": "61Ni", "quadrupole_coupling_size_MHz": 4.06, "highest_NQR_line_MHz": 2.25}, "Ni4": {"Vzz_1e21_V_per_m2": 1.27, "asymmetry": 0.17, "Vzz_axis": "at 73° to its shortest bond (to Fe)", "isotope": "61Ni", "quadrupole_coupling_size_MHz": 4.97, "highest_NQR_line_MHz": 2.5}}}, "ground_state": {"method": "r²SCAN", "program": "our DFT code", "energy_above_hull_meV_per_atom": 14, "magnetic_order": "ferromagnetic"}, "notes_on_the_results": {"notes": ["By Löwdin's projections, Ni1's d orbitals hold 8.81 electrons, and dxy + dx²−y² − (dxz + dyz)/2 − dz² is +0.04, with z along the axis of Vzz; Ni2's d orbitals hold 8.82 electrons, and dxy + dx²−y² − (dxz + dyz)/2 − dz² is −0.08, with z along the axis of Vzz; Ni4's d orbitals hold 8.82 electrons, and dxy + dx²−y² − (dxz + dyz)/2 − dz² is +0.04, with z along the axis of Vzz. These counts move charge from anions to cations, so they compare only between sites with like neighbours, and to about 0.03 electron. A positive imbalance makes Vzz more positive, but uneven p orbitals, which aren't counted, often outweigh it.", "At Fe1 and Fe2, a coarser mesh of k-points may change the gradient by up to a quarter, or by 0.04 × 10²¹ V/m² where it is small.", "Where the asymmetry is near 1, Vzz's sign and axis say little."]}, "run_times": {"this_property": ["Our DFT code, r²SCAN single point with electric field gradients, 2 runs (10 atoms, spin-polarised): 2.1 min (1,760 k-points) and 4.0 min (3,900 k-points) on 16 vCPUs (AMD EPYC).", "Our DFT code, r²SCAN single point (10 atoms, 864 k-points, spin-polarised): 56 s on 16 vCPUs (AMD EPYC).", "Together these used 1.9 vCPU-hours."]}}